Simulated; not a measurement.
{"formula": "Ba2La3Si3O12F", "space_group": "P6_3/m", "property": "Seebeck coefficient against doping and temperature", "of": {"carriers": "holes"}, "method": {"name": "Boltzmann equation at a constant relaxation time, on HSE06's bands with spin–orbit coupling, as our own script fitted them to its levels and r²SCAN's", "program": "The DFT code and BoltzTraP2 26.3.1", "known_error": "In our only tests with gaps over 1 eV in r²SCAN, on three oxides and TiCoSb, whose gaps reach 2.2 eV, it fell short of all 14 measured coefficients, typically by a third."}, "notes": ["BoltzTraP2 interpolated the bands from 30 k-points that symmetry leaves distinct, and misses further points near the edges by about 3 meV.", "Each mass is that of one parabolic band with as many holes and the same conductivity or Seebeck coefficient.", "The values without an axis are for grains of all orientations side by side.", "While one sign of carrier conducts, the coefficient depends on how the relaxation time changes with energy, and not on its length. The second set of values has scattering in proportion to the density of states, which in doped crystals missed measurements by more, nearly always falling short, and sometimes had the wrong sign.", "Doping only moves the Fermi level in the static crystal's bands, which is crude at 10²¹ per cm³. Phonon drag and polarons are left out, and whether the crystal can be so doped or so heated isn't calculated.", "The remaining notes are on the crystal's structure and ground state.", "The gap in r²SCAN is typically 20 to 30% too narrow, by our tests."], "caution": "Some of these results are doubtful; see the notes after them.", "structure": {"cell": {"a": 9.937, "c": 7.395}, "sites": [["Ba", "4f", "1/3", "2/3", 0.0029], ["La", "6h", 0.2566, 0.0071, 0.25], ["Si", "6h", 0.0193, 0.638, 0.25], ["O", "6h", 0.0906, 0.5211, 0.25], ["O", "6h", 0.457, 0.2882, 0.25], ["O", "12i", 0.0866, 0.7555, 0.0752], ["F", "2a", 0, 0, 0.25]], "relaxed_in": "r²SCAN", "starting_structure": "a calculated one from the Open Quantum Materials Database"}, "values": {"net_doping_per_cm3": [1e+18, 1e+19, 1e+20, 1e+21], "seebeck_coefficient_microvolt_per_K": {"300 K": [667, 469, 272, 100], "600 K": [762, 564, 367, 181], "900 K": [815, 617, 419, 226]}, "seebeck_coefficient_with_scattering_by_density_of_states_microvolt_per_K": {"300 K": [621, 423, 226, 42], "600 K": [706, 508, 310, 123], "900 K": [763, 565, 367, 175]}, "seebeck_coefficient_by_axis_microvolt_per_K": {"a": {"300 K": [650, 452, 253, 81], "600 K": [751, 553, 356, 175], "900 K": [813, 615, 417, 227]}, "c": {"300 K": [678, 480, 284, 108], "600 K": [768, 570, 372, 184], "900 K": [816, 618, 420, 226]}}, "conductivity_over_relaxation_time_1e18_per_ohm_m_s": {"300 K": [0.0053, 0.052, 0.51, 3.7], "600 K": [0.0031, 0.031, 0.31, 2.6], "900 K": [0.0022, 0.022, 0.22, 2.0]}, "conductivity_over_relaxation_time_by_axis_1e18_per_ohm_m_s": {"a": {"300 K": [0.003, 0.03, 0.29, 1.7], "600 K": [0.0016, 0.016, 0.15, 1.2], "900 K": [0.0011, 0.011, 0.11, 0.95]}, "c": {"300 K": [0.0098, 0.097, 0.95, 7.6], "600 K": [0.0062, 0.062, 0.61, 5.3], "900 K": [0.0044, 0.044, 0.44, 4.0]}}, "fermi_level_below_the_valence_band_top_eV": {"300 K": [-0.15, -0.09, -0.02, 0.06], "600 K": [-0.36, -0.24, -0.12, 0.01], "900 K": [-0.59, -0.41, -0.23, -0.04]}, "conductivity_mass_in_electron_masses": {"300 K": [5.4, 5.4, 5.5, 7.7], "600 K": [9.0, 9.1, 9.2, 11], "900 K": [13, 13, 13, 14]}, "seebeck_mass_in_electron_masses": {"300 K": [3.8, 3.8, 3.8, 3.6], "600 K": [4.0, 4.0, 4.0, 4.1], "900 K": [4.0, 4.0, 4.0, 4.0]}, "highest_power_factor_over_relaxation_time_1e10_W_per_m_K2_s": {"300 K": 4.7, "600 K": 8.5, "900 K": 10}, "doping_at_that_power_factor_per_cm3": {"300 K": 3e+20, "600 K": 1e+21, "900 K": 1e+21}, "seebeck_coefficient_at_that_power_factor_microvolt_per_K": {"300 K": 178, "600 K": 181, "900 K": 226}, "gap_of_these_bands_eV": 6.67}, "ground_state": {"method": "r²SCAN", "program": "dft", "energy_above_hull_meV_per_atom": 0, "magnetic_order": "none"}, "notes_on_the_results": {"notes": ["The holes are so heavy that they may hop rather than move in bands, which the calculation assumes.", "The bands are r²SCAN's, corrected by a fit to HSE06's own levels at 32 k-points. Near the edges the fit misses a point that is left out of it by about 26 meV, on average.", "The bands have a gap of 6.67 eV, against a gap of 5.34 eV in r²SCAN with spin–orbit coupling. HSE06 places f bands only roughly, so these results would be unreliable if the narrow f bands of La lay near a band edge, which this calculation doesn't tell.", "Within 0.3 eV of their top, the valence bands have maxima at Γ (one valley), at Γ (one valley, shared by 3 bands, 0.09 eV lower), at K (2 valleys, 0.18 eV lower) and at K (2 valleys, 0.27 eV lower). Near the conduction band's bottom the fit misses one of HSE06's own levels by 39 meV. Valleys with a barrier of under 15 meV between them count as one.", "The highest power factor is sought among the dopings of 10¹⁷ to 10²¹ per cm³ that give the coefficient the carriers' own sign, and leave the Fermi level within 0.5 eV of the gap. At 600 and 900 K it is still rising at one of those limits."]}, "run_times": {"this_property": ["r²SCAN+SOC single point with band energies, 5 runs (42 atoms, 3×3×3 k-mesh): from 18 s (bands at 3 k-points) to 1.8 min (bands at 16 k-points) on 16 vCPUs, summing to 4.7 min.", "Gaussian-process model of a hybrid's correction to the bands, 5 runs: 1 to 2 s each on 4 vCPUs (AMD EPYC), summing to 8 s.", "HSE06+SOC single point with band energies, 6 runs (42 atoms, 12 k-points, light settings): from 11 min (bands at 4 k-points) to 32 min (bands at 6 k-points) on 8 vCPUs (Intel Xeon), summing to 2.0 h.", "BoltzTraP2, band interpolation and Boltzmann transport (42 atoms, 54 bands, 30 irreducible k-points): 7 s on 4 vCPUs (AMD EPYC).", "BoltzTraP2, band interpolation and search for valleys (42 atoms, 54 bands, 30 irreducible k-points): 2 s on 4 vCPUs (AMD EPYC).", "Together these used 18 vCPU-hours."]}}